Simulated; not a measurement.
{"series": "Ions by the loss of X from YX2, in the gas", "what_changes": "the ligand X", "about": "These values are gathered from the members' own records, and the series may have further members that aren't given here. A pair of members is compared in the methods that have both. The methods disagree on it if two put it in opposite orders, each by more than any stated margin, and it's otherwise too close to tell if one is within that margin. Signs are counted likewise. A percentage is null where the mean size is within the margin. Agreement between methods doesn't show that they're right.", "quantities": [{"quantity": "the threshold at 0 K of dissociative attachment, with the electron on what is lost, in eV", "methods_and_checks": ["A threshold is the least energy that an electron has to bring for the parts at rest, with no barrier or resonance calculated, and a negative one means that the step gives out energy. Single points in PySCF, in a triple-zeta basis with diffuse functions (quadruple zeta for CCSD(T)), on ωB97X-D3(BJ) structures, with a shared spin–orbit shift and, unless the value is vertical, zero-point energy. A member may never have been made. Each ion has the lowest form that any start reached. Other isomers weren't searched for, and may lie lower. Thresholds of attachment aren't checked against measurements."], "members": [{"member": "e⁻ + YCp2 → YCp + Cp⁻ (X = Cp)", "note": "The methods disagree on the spin of YCp: the triplet is lower in r²SCAN-D4, by up to 0.21 eV. The relaxed YCp is taken as the singlet in every method.", "ωB97M-V": 2.32, "PBE0-D3(BJ)": 2.55, "r²SCAN-D4": 2.77, "B2GP-PLYP-D3(BJ)": 2.42}, {"member": "e⁻ + Y(MeCp)2 → Y(MeCp) + MeCp⁻ (X = MeCp, methylcyclopentadienyl)", "note": "The methods disagree on the spin of Y(MeCp): the triplet is lower in r²SCAN-D4, by up to 0.20 eV. The relaxed Y(MeCp) is taken as the singlet in every method.", "ωB97M-V": 2.43, "PBE0-D3(BJ)": 2.63, "r²SCAN-D4": 2.83, "B2GP-PLYP-D3(BJ)": 2.54}, {"member": "e⁻ + Y(EtCp)2 → Y(EtCp) + EtCp⁻ (X = EtCp, ethylcyclopentadienyl)", "note": "The methods disagree on the spin of Y(EtCp): the triplet is lower in r²SCAN-D4, by up to 0.20 eV. The relaxed Y(EtCp) is taken as the singlet in every method.", "ωB97M-V": 2.4, "PBE0-D3(BJ)": 2.6, "r²SCAN-D4": 2.78, "B2GP-PLYP-D3(BJ)": 2.5}, {"member": "e⁻ + YH2 → YH + H⁻ (X = H)", "ωB97M-V": 1.81, "PBE0-D3(BJ)": 2.13, "r²SCAN-D4": 2.31, "B2GP-PLYP-D3(BJ)": 2.01, "CCSD(T)": 1.75}, {"member": "e⁻ + YMe2 → YMe + CH3⁻ (X = Me)", "ωB97M-V": 2.27, "PBE0-D3(BJ)": 2.61, "r²SCAN-D4": 2.76, "B2GP-PLYP-D3(BJ)": 2.37, "CCSD(T)": 2.19}, {"member": "e⁻ + YF2 → YF + F⁻ (X = F)", "ωB97M-V": 2.87, "PBE0-D3(BJ)": 3.15, "r²SCAN-D4": 3.45, "B2GP-PLYP-D3(BJ)": 2.91, "CCSD(T)": 2.84}, {"member": "e⁻ + YCl2 → YCl + Cl⁻ (X = Cl)", "ωB97M-V": 1.28, "PBE0-D3(BJ)": 1.58, "r²SCAN-D4": 1.81, "B2GP-PLYP-D3(BJ)": 1.43, "CCSD(T)": 1.27}, {"member": "e⁻ + YBr2 → YBr + Br⁻ (X = Br)", "ωB97M-V": 0.94, "PBE0-D3(BJ)": 1.24, "r²SCAN-D4": 1.46, "B2GP-PLYP-D3(BJ)": 1.14, "CCSD(T)": 0.92}, {"member": "e⁻ + YI2 → YI + I⁻ (X = I)", "ωB97M-V": 0.51, "PBE0-D3(BJ)": 0.82, "r²SCAN-D4": 1.0, "B2GP-PLYP-D3(BJ)": 0.8, "CCSD(T)": 0.49}, {"member": "e⁻ + Y(NH2)2 → Y(NH2) + NH2⁻ (X = NH2, amido)", "ωB97M-V": 2.91, "PBE0-D3(BJ)": 3.22, "r²SCAN-D4": 3.38, "B2GP-PLYP-D3(BJ)": 3.0, "CCSD(T)": 2.83}, {"member": "e⁻ + Y(OH)2 → Y(OH) + OH⁻ (X = OH, hydroxo)", "ωB97M-V": 3.14, "PBE0-D3(BJ)": 3.43, "r²SCAN-D4": 3.64, "B2GP-PLYP-D3(BJ)": 3.21, "CCSD(T)": 3.08}, {"member": "e⁻ + Y(OMe)2 → Y(OMe) + OCH3⁻ (X = OMe, methoxo)", "ωB97M-V": 2.8, "PBE0-D3(BJ)": 3.04, "r²SCAN-D4": 3.23, "B2GP-PLYP-D3(BJ)": 2.94, "CCSD(T)": 2.81}, {"member": "e⁻ + Y(SH)2 → Y(SH) + SH⁻ (X = SH, sulfanyl)", "ωB97M-V": 1.26, "PBE0-D3(BJ)": 1.59, "r²SCAN-D4": 1.74, "B2GP-PLYP-D3(BJ)": 1.46, "CCSD(T)": 1.23}, {"member": "e⁻ + Y(iPr-fmd)2 → Y(iPr-fmd) + iPr-fmd⁻ (X = iPr-fmd, N,N'-diisopropylformamidinato)", "ωB97M-V": 2.66, "PBE0-D3(BJ)": 2.91, "r²SCAN-D4": 2.97, "B2GP-PLYP-D3(BJ)": 2.84}], "agreement": {"margin": 0.05, "all methods": {"on_each_member's_sign": {"agree": 14, "disagree": 0}, "on_each_pair's_order": {"agree": 82, "disagree": 1, "too_close_to_tell": 8}}, "PBE0-D3(BJ) against ωB97M-V": {"on_each_member's_sign": {"agree": 14, "disagree": 0}, "on_each_pair's_order": {"agree": 84, "disagree": 0, "too_close_to_tell": 7}, "mean_difference": 0.279, "mean_absolute_difference_as_percent_of_the_mean_size": 13.2, "mean_absolute_difference_in_changes_between_members_as_percent_of_their_mean_size": 5.7}, "r²SCAN-D4 against ωB97M-V": {"on_each_member's_sign": {"agree": 14, "disagree": 0}, "on_each_pair's_order": {"agree": 85, "disagree": 0, "too_close_to_tell": 6}, "mean_difference": 0.466, "mean_absolute_difference_as_percent_of_the_mean_size": 22.1, "mean_absolute_difference_in_changes_between_members_as_percent_of_their_mean_size": 8.2}, "B2GP-PLYP-D3(BJ) against ωB97M-V": {"on_each_member's_sign": {"agree": 14, "disagree": 0}, "on_each_pair's_order": {"agree": 86, "disagree": 0, "too_close_to_tell": 5}, "mean_difference": 0.141, "mean_absolute_difference_as_percent_of_the_mean_size": 6.7, "mean_absolute_difference_in_changes_between_members_as_percent_of_their_mean_size": 8.1}, "CCSD(T) against ωB97M-V": {"on_each_member's_sign": {"agree": 10, "disagree": 0}, "on_each_pair's_order": {"agree": 41, "disagree": 0, "too_close_to_tell": 4}, "mean_difference": -0.038, "mean_absolute_difference_as_percent_of_the_mean_size": 2.0, "mean_absolute_difference_in_changes_between_members_as_percent_of_their_mean_size": 3.2}}}, {"quantity": "the threshold at 0 K of dissociative ionisation, in eV", "methods_and_checks": ["A threshold is the least energy that an electron has to bring for the parts at rest, with no barrier or resonance calculated, and a negative one means that the step gives out energy. Single points in PySCF, in a triple-zeta basis with diffuse functions (quadruple zeta for CCSD(T)), on ωB97X-D3(BJ) structures, with a shared spin–orbit shift and, unless the value is vertical, zero-point energy. A member may never have been made. Each ion has the lowest form that any start reached. Other isomers weren't searched for, and may lie lower. The check that follows covers only the members that are marked as within it. On 16 measured thresholds of dissociative ionisation (of halomethanes, three hydrides and three carbonyls), ωB97M-V is off by a mean of 0.25 eV (2.1%), which passes the limit of 3% that was set beforehand, as do its trends."], "members": [{"member": "e⁻ + YCp2 → YCp⁺ + Cp + 2 e⁻ (X = Cp)", "ωB97M-V": 9.65, "PBE0-D3(BJ)": 9.59, "r²SCAN-D4": 9.54, "B2GP-PLYP-D3(BJ)": 9.76}, {"member": "e⁻ + Y(MeCp)2 → Y(MeCp)⁺ + MeCp + 2 e⁻ (X = MeCp, methylcyclopentadienyl)", "ωB97M-V": 9.51, "PBE0-D3(BJ)": 9.4, "r²SCAN-D4": 9.34, "B2GP-PLYP-D3(BJ)": 9.6}, {"member": "e⁻ + Y(EtCp)2 → Y(EtCp)⁺ (rearranged) + EtCp + 2 e⁻ (X = EtCp, ethylcyclopentadienyl)", "note": "Y(EtCp)⁺ has 1 new Y–C contact at a bonding distance (2.75 Å) and 2 new Y–H contacts at a bonding distance (2.48 Å). So this value isn't comparable with an intact ion's.", "ωB97M-V": 9.36, "PBE0-D3(BJ)": 9.21, "r²SCAN-D4": 9.09, "B2GP-PLYP-D3(BJ)": 9.51}, {"member": "e⁻ + YH2 → YH⁺ + H + 2 e⁻ (X = H)", "ωB97M-V": 8.92, "PBE0-D3(BJ)": 8.89, "r²SCAN-D4": 9.01, "B2GP-PLYP-D3(BJ)": 8.79, "CCSD(T)": 8.87}, {"member": "e⁻ + YMe2 → YMe⁺ + CH3 + 2 e⁻ (X = Me)", "ωB97M-V": 8.5, "PBE0-D3(BJ)": 8.49, "r²SCAN-D4": 8.43, "B2GP-PLYP-D3(BJ)": 8.4, "CCSD(T)": 8.46}, {"member": "e⁻ + YF2 → YF⁺ + F + 2 e⁻ (X = F)", "ωB97M-V": 12.86, "PBE0-D3(BJ)": 12.84, "r²SCAN-D4": 12.92, "B2GP-PLYP-D3(BJ)": 12.84, "CCSD(T)": 12.88}, {"member": "e⁻ + YCl2 → YCl⁺ + Cl + 2 e⁻ (X = Cl)", "ωB97M-V": 11.46, "PBE0-D3(BJ)": 11.47, "r²SCAN-D4": 11.57, "B2GP-PLYP-D3(BJ)": 11.46, "CCSD(T)": 11.46}, {"member": "e⁻ + YBr2 → YBr⁺ + Br + 2 e⁻ (X = Br)", "ωB97M-V": 10.73, "PBE0-D3(BJ)": 10.82, "r²SCAN-D4": 10.91, "B2GP-PLYP-D3(BJ)": 10.84, "CCSD(T)": 10.8}, {"member": "e⁻ + YI2 → YI⁺ + I + 2 e⁻ (X = I)", "ωB97M-V": 9.91, "PBE0-D3(BJ)": 10.0, "r²SCAN-D4": 9.99, "B2GP-PLYP-D3(BJ)": 10.07, "CCSD(T)": 9.95}, {"member": "e⁻ + Y(NH2)2 → Y(NH2)⁺ + NH2 + 2 e⁻ (X = NH2, amido)", "ωB97M-V": 9.66, "PBE0-D3(BJ)": 9.64, "r²SCAN-D4": 9.55, "B2GP-PLYP-D3(BJ)": 9.66, "CCSD(T)": 9.72}, {"member": "e⁻ + Y(OH)2 → Y(OH)⁺ + OH + 2 e⁻ (X = OH, hydroxo)", "ωB97M-V": 11.04, "PBE0-D3(BJ)": 10.99, "r²SCAN-D4": 11.06, "B2GP-PLYP-D3(BJ)": 11.05, "CCSD(T)": 11.1}, {"member": "e⁻ + Y(OMe)2 → Y(OMe)⁺ + OCH3 + 2 e⁻ (X = OMe, methoxo)", "ωB97M-V": 10.31, "PBE0-D3(BJ)": 10.25, "r²SCAN-D4": 10.27, "B2GP-PLYP-D3(BJ)": 10.37, "CCSD(T)": 10.44}, {"member": "e⁻ + Y(SH)2 → Y(SH)⁺ + SH + 2 e⁻ (X = SH, sulfanyl)", "ωB97M-V": 9.91, "PBE0-D3(BJ)": 9.94, "r²SCAN-D4": 9.85, "B2GP-PLYP-D3(BJ)": 9.96, "CCSD(T)": 9.97}, {"member": "e⁻ + Y(iPr-fmd)2 → Y(iPr-fmd)⁺ + iPr-fmd + 2 e⁻ (X = iPr-fmd, N,N'-diisopropylformamidinato)", "ωB97M-V": 9.62, "PBE0-D3(BJ)": 9.52, "r²SCAN-D4": 9.41, "B2GP-PLYP-D3(BJ)": 9.81}], "agreement": {"margin": 0.05, "all methods": {"on_each_member's_sign": {"agree": 14, "disagree": 0}, "on_each_pair's_order": {"agree": 87, "disagree": 1, "too_close_to_tell": 3}}, "PBE0-D3(BJ) against ωB97M-V": {"on_each_member's_sign": {"agree": 14, "disagree": 0}, "on_each_pair's_order": {"agree": 87, "disagree": 0, "too_close_to_tell": 4}, "mean_difference": -0.0279, "mean_absolute_difference_as_percent_of_the_mean_size": 0.6, "mean_absolute_difference_in_changes_between_members_as_percent_of_their_mean_size": 6.5}, "r²SCAN-D4 against ωB97M-V": {"on_each_member's_sign": {"agree": 14, "disagree": 0}, "on_each_pair's_order": {"agree": 87, "disagree": 0, "too_close_to_tell": 4}, "mean_difference": -0.0357, "mean_absolute_difference_as_percent_of_the_mean_size": 1.1, "mean_absolute_difference_in_changes_between_members_as_percent_of_their_mean_size": 12.6}, "B2GP-PLYP-D3(BJ) against ωB97M-V": {"on_each_member's_sign": {"agree": 14, "disagree": 0}, "on_each_pair's_order": {"agree": 87, "disagree": 0, "too_close_to_tell": 4}, "mean_difference": 0.0486, "mean_absolute_difference_as_percent_of_the_mean_size": 0.8, "mean_absolute_difference_in_changes_between_members_as_percent_of_their_mean_size": 9.0}, "CCSD(T) against ωB97M-V": {"on_each_member's_sign": {"agree": 10, "disagree": 0}, "on_each_pair's_order": {"agree": 44, "disagree": 0, "too_close_to_tell": 1}, "mean_difference": 0.035, "mean_absolute_difference_as_percent_of_the_mean_size": 0.5, "mean_absolute_difference_in_changes_between_members_as_percent_of_their_mean_size": 4.2}}}, {"quantity": "the threshold at 0 K of dissociative attachment, with the electron on what remains, in eV", "methods_and_checks": ["A threshold is the least energy that an electron has to bring for the parts at rest, with no barrier or resonance calculated, and a negative one means that the step gives out energy. Single points in PySCF, in a triple-zeta basis with diffuse functions (quadruple zeta for CCSD(T)), on ωB97X-D3(BJ) structures, with a shared spin–orbit shift and, unless the value is vertical, zero-point energy. A member may never have been made. Each ion has the lowest form that any start reached. Other isomers weren't searched for, and may lie lower. Thresholds of attachment aren't checked against measurements."], "members": [{"member": "e⁻ + YCp2 → YCp⁻ + Cp (X = Cp)", "ωB97M-V": 3.78, "PBE0-D3(BJ)": 3.66, "r²SCAN-D4": 3.54, "B2GP-PLYP-D3(BJ)": 3.95}, {"member": "e⁻ + Y(MeCp)2 → Y(MeCp)⁻ + MeCp (X = MeCp, methylcyclopentadienyl)", "note": "In the reference determinant of B2GP-PLYP-D3(BJ), Y(MeCp)⁻ is a mixture of spins (⟨S²⟩ is 0.90, against 0.75 for a pure doublet), which makes B2GP-PLYP-D3(BJ) less sure.", "ωB97M-V": 3.73, "PBE0-D3(BJ)": 3.59, "r²SCAN-D4": 3.44, "B2GP-PLYP-D3(BJ)": 3.91}, {"member": "e⁻ + Y(EtCp)2 → Y(EtCp)⁻ + EtCp (X = EtCp, ethylcyclopentadienyl)", "note": "In the reference determinant of B2GP-PLYP-D3(BJ), Y(EtCp)⁻ is a mixture of spins (⟨S²⟩ is 0.90, against 0.75 for a pure doublet), which makes B2GP-PLYP-D3(BJ) less sure.", "ωB97M-V": 3.77, "PBE0-D3(BJ)": 3.62, "r²SCAN-D4": 3.46, "B2GP-PLYP-D3(BJ)": 3.95}, {"member": "e⁻ + YH2 → YH⁻ + H (X = H)", "note": "In the reference determinant of B2GP-PLYP-D3(BJ), YH⁻ is a mixture of spins (⟨S²⟩ is 0.93, against 0.75 for a pure doublet), which makes B2GP-PLYP-D3(BJ) less sure.", "ωB97M-V": 2.38, "PBE0-D3(BJ)": 2.22, "r²SCAN-D4": 2.19, "B2GP-PLYP-D3(BJ)": 2.35, "CCSD(T)": 2.18}, {"member": "e⁻ + YF2 → YF⁻ + F (X = F)", "ωB97M-V": 6.07, "PBE0-D3(BJ)": 5.92, "r²SCAN-D4": 6.02, "B2GP-PLYP-D3(BJ)": 6.15, "CCSD(T)": 5.93}, {"member": "e⁻ + YCl2 → YCl⁻ + Cl (X = Cl)", "ωB97M-V": 4.35, "PBE0-D3(BJ)": 4.34, "r²SCAN-D4": 4.36, "B2GP-PLYP-D3(BJ)": 4.47, "CCSD(T)": 4.23}, {"member": "e⁻ + YBr2 → YBr⁻ + Br (X = Br)", "ωB97M-V": 3.56, "PBE0-D3(BJ)": 3.65, "r²SCAN-D4": 3.67, "B2GP-PLYP-D3(BJ)": 3.8, "CCSD(T)": 3.51}, {"member": "e⁻ + YI2 → YI⁻ + I (X = I)", "note": "The spin–orbit shift, which is only rough for a transition metal's ions, is 0.33 eV for this value. In the reference determinant of B2GP-PLYP-D3(BJ), YI⁻ is a mixture of spins (⟨S²⟩ is 0.93, against 0.75 for a pure doublet), which makes B2GP-PLYP-D3(BJ) less sure.", "ωB97M-V": 2.67, "PBE0-D3(BJ)": 2.8, "r²SCAN-D4": 2.75, "B2GP-PLYP-D3(BJ)": 3.0, "CCSD(T)": 2.61}, {"member": "e⁻ + Y(SH)2 → Y(SH)⁻ + SH (X = SH, sulfanyl)", "note": "In the reference determinant of B2GP-PLYP-D3(BJ), Y(SH)⁻ is a mixture of spins (⟨S²⟩ is 1.08, against 0.75 for a pure doublet), which makes B2GP-PLYP-D3(BJ) less sure.", "ωB97M-V": 3.04, "PBE0-D3(BJ)": 3.04, "r²SCAN-D4": 2.97, "B2GP-PLYP-D3(BJ)": 3.23, "CCSD(T)": 2.93}], "agreement": {"margin": 0.05, "all methods": {"on_each_member's_sign": {"agree": 9, "disagree": 0}, "on_each_pair's_order": {"agree": 30, "disagree": 3, "too_close_to_tell": 3}}, "PBE0-D3(BJ) against ωB97M-V": {"on_each_member's_sign": {"agree": 9, "disagree": 0}, "on_each_pair's_order": {"agree": 30, "disagree": 1, "too_close_to_tell": 5}, "mean_difference": -0.0567, "mean_absolute_difference_as_percent_of_the_mean_size": 2.8, "mean_absolute_difference_in_changes_between_members_as_percent_of_their_mean_size": 10.7}, "r²SCAN-D4 against ωB97M-V": {"on_each_member's_sign": {"agree": 9, "disagree": 0}, "on_each_pair's_order": {"agree": 30, "disagree": 3, "too_close_to_tell": 3}, "mean_difference": -0.106, "mean_absolute_difference_as_percent_of_the_mean_size": 4.0, "mean_absolute_difference_in_changes_between_members_as_percent_of_their_mean_size": 16.0}, "B2GP-PLYP-D3(BJ) against ωB97M-V": {"on_each_member's_sign": {"agree": 9, "disagree": 0}, "on_each_pair's_order": {"agree": 33, "disagree": 0, "too_close_to_tell": 3}, "mean_difference": 0.162, "mean_absolute_difference_as_percent_of_the_mean_size": 4.6, "mean_absolute_difference_in_changes_between_members_as_percent_of_their_mean_size": 9.6}, "CCSD(T) against ωB97M-V": {"on_each_member's_sign": {"agree": 6, "disagree": 0}, "on_each_pair's_order": {"agree": 15, "disagree": 0}, "mean_difference": -0.113, "mean_absolute_difference_as_percent_of_the_mean_size": 3.1, "mean_absolute_difference_in_changes_between_members_as_percent_of_their_mean_size": 4.2}}}]}